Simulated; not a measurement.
{"formula": "Gd2V2O7", "space_group": "C2", "property": "surface energy and band edges", "of": {"face": "(1 1 0)", "terminations": ["2 O, with Gd at 0.52 Å beneath it as cut", "O, with O at 0.08 Å and Gd at 0.54 Å beneath it as cut"]}, "method": {"name": "r²SCAN+U (U = 1 eV on V) on a slab", "program": "dft"}, "notes": ["The cut breaks 13.4 Gd–O (2.30 to 2.34 Å) bonds per nm², for the two new faces together.", "The slab's two sides differ, so its energy and stress are their means, and any pair of numbers is in the order of the terminations.", "With a U, the d or f electrons at a face may have several states, and no other was sought.", "The slab is bare and stoichiometric. A learned potential (PET-OMat, with Tb for Gd) chose its cut.", "The remaining notes are on the crystal's structure and ground state.", "The crystal's structure is within 0.1 Å of space group C2/m.", "In our tests on oxides, the gap in r²SCAN with a U missed measured ones by 0.5 eV on average, and was about as often too wide as too narrow.", "r²SCAN+U can choose the wrong magnetic order, or give one to a crystal that really has none.", "With a U, an order of the d orbitals can distort a crystal far more than it really does."], "caution": "Some of these results are doubtful; see the notes after them.", "structure": {"cell": {"a": 6.91, "b": 9.417, "c": 5.131, "beta": 101.19}, "sites": [["Gd", "2a", 0, 0, 0], ["Gd", "2a", 0, 0.3843, 0], ["V", "4c", 0.236, 0.6909, 0.4077], ["O", "2b", 0, 0.6897, 0.5], ["O", "4c", 0.0931, 0.1941, 0.2782], ["O", "4c", 0.2339, 0.5359, 0.2084], ["O", "4c", 0.236, 0.8526, 0.2179]], "relaxed_in": "r²SCAN+U (U = 1 eV on V)", "starting_structure": "a calculated one from the Alexandria database", "slab": {"atoms": 33, "thickness_A": 16.5, "surface_cell": {"a": 5.13, "b": 5.84, "gamma": 83.4}}}, "values": {"mean_surface_energy_J_per_m2": null, "ionisation_energy_eV": null, "electron_affinity_eV": null}, "ground_state": {"method": "r²SCAN+U", "program": "dft", "energy_above_hull_meV_per_atom": 114, "magnetic_order": "ferrimagnetic", "kind_of_order_is_decided_in_this_method": false}, "notes_on_the_results": {"notes": ["Those differ slightly, which adds to the error of any difference between the runs, and can by itself fail a check.", "As cut, the slab has an electric field inside, from a polar cut or from charge that passes between its sides, and it wasn't relaxed. Another termination of this face needn't have one. Such a field tilts a slab's levels, and makes its energy depend on its thickness. So its figures are unreliable, and none is given as a value.", "The remaining notes are on the crystal's structure and ground state.", "The crystal's relaxation began in space group C2/m with 11 atoms in the primitive cell, and didn't keep that symmetry.", "Another structure of this formula, one from the Materials Project in space group Fd-3m, lies 53 meV per atom below the crystal.", "The magnetic order is undecided, since the lowest states are too close to rank with confidence.", "The gap depends on the order: in r²SCAN+U and on the same k-points, another state, with opposed spins and no net moment, has a gap that is 0.16 eV wider."], "on_the_method": {"known_error": "None applies, since it gives no value."}}, "run_times": {"this_property": ["The learned potential PET-OMat, first guess at the structure, which DFT may not use (11 atoms): 9 s on 4 vCPUs (AMD EPYC).", "The learned potential PET-OMat, screening and relaxations of candidate slabs, 5 runs (at most 96 atoms): from 1.8 min (1 face) to 7.7 min (14 faces) on 16 vCPUs, summing to 17 min.", "r²SCAN+U single point (44 atoms, 25 k-points, spin-polarised, cell with vacuum): 11 min on 32 vCPUs (Intel Xeon).", "r²SCAN+U single point, 26 runs (spin-polarised): from 13 s (11 atoms, 175 k-points) to 15 min (110 atoms, 15 k-points, cell with vacuum) on 16 vCPUs (AMD EPYC), summing to 95 min.", "r²SCAN+U relaxation in a fixed cell, 11 runs (spin-polarised): from 61 s (11 atoms, 176 k-points, 10 steps) to 24 min (88 atoms, 8 k-points, cell with vacuum, 9 steps) on 16 vCPUs (AMD EPYC), summing to 70 min.", "r²SCAN+U single point with band energies (44 atoms, 25 k-points, bands at 38 k-points, spin-polarised, cell with vacuum): 9.1 min on 16 vCPUs (Intel Xeon).", "r²SCAN+U single point with band energies, 2 runs (11 atoms, bands at 1 k-point, spin-polarised): 20 s (48 k-points) and 41 s (135 k-points) on 4 vCPUs (AMD EPYC).", "HSE06 single point with band energies (11 atoms, 48 k-points, bands at 6 k-points, spin-polarised): 30 s on 16 vCPUs (AMD EPYC).", "HSE06 single point (33 atoms, 9 k-points, spin-polarised, cell with vacuum): 46 min on 16 vCPUs (AMD EPYC).", "Together these used 69 vCPU-hours.", "These runs were for 9 cuts of its faces together."]}}